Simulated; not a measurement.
{"formula": "Co5Ni3Al18", "space_group": "Cm", "property": "Bader charges", "method": {"name": "r²SCAN, with Bader's analysis of the density", "program": "our DFT code", "known_error": "In our tests on over 100 crystals, our DFT code's and VASP's mean charges of an element differed by 0.01 e in the median, and by about 0.3 e at most, in perchlorates, where our DFT code's match a calculation with all the electrons."}, "notes": ["Sites are numbered by element in the order of the structure's list, and are given only where an element's atoms differ by 0.05 e or more.", "A Bader charge is not an oxidation state: in a salt it's usually smaller, and in an alloy it also counts how the atoms share the space.", "Our own script averages the atoms' charges, and gives any maximum of the density on a bond between two like atoms of a non-metal or metalloid to those atoms.", "Electrons between the atoms, as in an electride, count as an atom's unless the density has a maximum there.", "The remaining notes are on the crystal's structure and ground state.", "r²SCAN puts the magnetic metals Cr, Fe and Co too low in energy beside many of their compounds, so one that has been made can seem unstable, most of all where that element is among its competing phases."], "structure": {"cell": {"a": 12.028, "b": 4.031, "c": 15.148, "beta": 105.83}, "sites": [["Co", "2a", 0, 0, 0], ["Co", "2a", 0.0005, 0, 0.5003], ["Co", "2a", 0.1815, 0, 0.4191], ["Co", "2a", 0.7744, 0, 0.2105], ["Co", "2a", 0.7744, 0, 0.7111], ["Ni", "2a", 0.1803, 0, 0.9185], ["Ni", "2a", 0.5932, 0, 0.2919], ["Ni", "2a", 0.5947, 0, 0.793], ["Al", "2a", 0.1893, 0, 0.7609], ["Al", "2a", 0.1912, 0, 0.2644], ["Al", "2a", 0.2048, 0, 0.5826], ["Al", "2a", 0.2056, 0, 0.0844], ["Al", "2a", 0.3833, 0, 0.4846], ["Al", "2a", 0.3826, 0, 0.9888], ["Al", "2a", 0.3921, 0, 0.2227], ["Al", "2a", 0.3924, 0, 0.7211], ["Al", "2a", 0.5669, 0, 0.6276], ["Al", "2a", 0.5692, 0, 0.1277], ["Al", "2a", 0.5857, 0, 0.9499], ["Al", "2a", 0.5925, 0, 0.4522], ["Al", "2a", 0.789, 0, 0.3847], ["Al", "2a", 0.7918, 0, 0.8833], ["Al", "2a", 0.88, 0, 0.6003], ["Al", "2a", 0.8881, 0, 0.1061], ["Al", "2a", 0.9827, 0, 0.8273], ["Al", "2a", 0.9838, 0, 0.3302]], "relaxed_in": "r²SCAN", "starting_structure": "a calculated one from the Materials Project"}, "values": {"mean_charges_e": {"Co": -3.91, "Ni": -2.8, "Al": 1.55}, "charges_of_unlike_sites_e": {"Co1": -4.12, "Co2": -4.01, "Co3": -3.33, "Co4": -4.04, "Co5": -4.06, "Ni1": -2.8, "Ni2": -2.74, "Ni3": -2.85, "Al1": 1.74, "Al2": 1.77, "Al3": 1.39, "Al4": 1.35, "Al5": 1.58, "Al6": 1.51, "Al7": 1.5, "Al8": 1.49, "Al9": 1.29, "Al10": 1.36, "Al11": 1.75, "Al12": 1.76, "Al13": 1.75, "Al14": 1.66, "Al15": 1.39, "Al16": 1.39, "Al17": 1.64, "Al18": 1.65}, "mean_basin_volumes_Å3": {"Co": 27.6, "Ni": 22.9, "Al": 8.1}}, "ground_state": {"method": "r²SCAN", "program": "our DFT code", "energy_above_hull_meV_per_atom": 7, "magnetic_order": "none"}, "run_times": {"this_property": ["Our DFT code, r²SCAN single point with Bader charges (26 atoms, 288 k-points): 80 s on 16 vCPUs (AMD EPYC)."]}}